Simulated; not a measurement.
{"material": "amorphous Si at 2.262 g/cm³", "nominal_atomic_percent": {"Si": 100.0}, "how_its_cells_were_made": "Learned potentials (NEPs) cooled 6 melts of about 100 atoms (starting temperature 1800 to 2300 K) at 1.6 to 130 K/ps, at the stated density. Of several coolings of each, the amorphous one of lowest energy was annealed by the learned potential PET-MAD. The amorphous ones were 6 from NEP89. VASP, in r²SCAN+rVV10 without spin, then relaxed each glass's atoms at 0 K. Springs hindered gas molecules from forming while it was hot. The density is an input. So fast a quench leaves far more dangling bonds than a real film has, and the composition may really crystallise or unmix.", "cell": "Number 1 of 6. One cell's values scatter about the glass's.", "atoms_in_the_cell": {"Si": 100}, "structure": {"method": "A learned potential's quench, last relaxed in r²SCAN+rVV10 by our DFT code.", "cubic_cell_side_angstrom": 12.728, "positions_angstrom": {"Si": [[10.47, 0.54, 12.15], [7.75, 6.24, 1.72], [10.28, 3.21, 1.82], [2.2, 9.23, 0.4], [6.82, 5.01, 10.13], [1.42, 9.91, 5.13], [3.73, 9.27, 8.05], [2.39, 8.22, 6.43], [7.03, 1.67, 11.12], [4.63, 4.28, 2.67], [10.3, 3.4, 4.13], [9.1, 7.81, 2.89], [7.24, 1.34, 5.21], [4.25, 2.76, 6.31], [6.66, 3.76, 12.11], [1.23, 6.38, 7.21], [4.04, 2.38, 3.92], [7.01, 10.48, 4.44], [10.98, 5.51, 4.95], [8.87, 6.13, 10.23], [12.49, 6.66, 9.09], [7.35, 10.72, 2.17], [9.45, 0.97, 1.57], [9.99, 11.37, 10.81], [11.89, 8.55, 12.39], [5.89, 8.27, 8.47], [1.03, 4.12, 12.17], [8.65, 3.87, 7.08], [8.08, 3.45, 4.78], [2.83, 1.65, 9.9], [9.38, 6.0, 6.65], [2.55, 9.03, 10.59], [3.63, 11.09, 10.98], [10.34, 9.55, 5.78], [7.34, 7.33, 6.63], [5.99, 0.1, 12.52], [1.86, 2.02, 3.25], [0.75, 2.9, 6.96], [6.68, 5.07, 3.52], [12.07, 9.33, 4.22], [6.57, 3.99, 8.06], [10.02, 4.43, 11.31], [2.8, 5.64, 12.37], [9.94, 2.26, 8.43], [0.24, 8.67, 10.3], [9.38, 2.16, 10.74], [9.37, 11.46, 7.03], [4.91, 11.38, 4.98], [1.11, 4.32, 3.39], [10.83, 0.49, 7.18], [12.17, 2.79, 8.97], [11.48, 10.76, 2.49], [5.89, 9.48, 0.83], [7.09, 0.31, 1.82], [11.74, 10.5, 9.42], [12.27, 4.65, 10.44], [12.36, 6.78, 1.28], [3.85, 10.25, 1.61], [3.75, 7.57, 4.61], [12.4, 4.38, 1.39], [4.88, 5.0, 6.79], [1.98, 7.08, 1.29], [2.91, 5.9, 3.11], [0.18, 10.53, 0.55], [3.09, 5.5, 8.3], [11.33, 7.23, 3.37], [3.69, 12.26, 0.38], [10.21, 6.95, 8.53], [3.78, 11.49, 7.14], [1.53, 11.9, 6.39], [2.76, 3.17, 8.1], [8.72, 4.45, 0.57], [4.2, 12.56, 9.23], [3.25, 6.73, 10.37], [5.74, 6.45, 5.19], [1.89, 0.98, 0.95], [0.89, 1.19, 5.26], [9.44, 9.83, 1.75], [10.36, 12.59, 3.45], [5.59, 0.64, 3.72], [0.02, 12.22, 8.21], [0.6, 0.91, 10.0], [8.54, 12.14, 4.96], [11.3, 1.34, 4.99], [9.78, 9.46, 12.21], [0.09, 0.07, 12.28], [7.15, 9.6, 9.88], [5.85, 10.64, 11.56], [6.18, 1.79, 7.26], [8.32, 8.66, 4.99], [8.22, 8.07, 11.34], [4.46, 4.01, 0.3], [0.36, 4.83, 5.67], [6.46, 7.39, 0.01], [2.78, 2.53, 12.14], [8.23, 11.52, 9.13], [6.45, 0.49, 9.16], [5.52, 6.88, 10.45], [10.5, 9.18, 8.0], [3.46, 9.85, 3.88]]}}, "density": {"method": "It's an input.", "g_per_cm3": 2.26}, "pressure": {"method": "The static pressure at that density, in r²SCAN+rVV10 by our DFT code.", "known_error": "It was within 1.5 GPa of VASP's in 19 films. It depends on the quench, and isn't a prediction of a deposited film's stress.", "gpa": -0.9}, "thermal_conductivity": {"method": "Calculated by the harmonic theory of Allen and Feldman, in r²SCAN+rVV10 without spin, by our plane-wave PAW DFT code. That relaxed the cell's atoms again at its volume, to 0.003 eV/Å, and found its force constants by perturbation theory, at 500 eV and the k-point (¼, ¼, ¼). They were interpolated to 4×4×4 wavevectors. The long-ranged forces of the Born charges are left out in this cell, where the filled and empty levels at that k-point, which may be a defect's, lie within 0.5 eV, and the levels there are smeared by 0.05 eV. A mode's diffusivity sums its couplings to the others by the heat flux, and we gave that sum's delta function a Gaussian's standard deviation of 1.1 meV, which is four spacings of the lower half of the modes. The modes have Bose–Einstein statistics, and the structure is frozen at every temperature. Anharmonicity, the long free paths of sound waves, any electrons' heat and a film's interfaces are left out.", "known_error": "It failed its check, and can read far too low. For 17 films of silicon nitride, silicon and carbon at room temperature, it gave a median 0.7 of the measured value, and 0.4 to 1.0 for eight in ten. It told them apart no better than one constant does. Hydrogenated silicon came out at a third of the measured value, and a bulk diamond-like carbon at under a tenth. Three carbon films read 0.8 to 1.5 at room temperature, and 0.4 to 0.9 at 100 K.", "cautions": ["Some of these results are doubtful; see the notes after them."], "at_300_k_w_per_m_k": 0.868, "along_x_y_and_z_at_300_k_w_per_m_k": [0.817, 0.814, 0.973], "by_temperature_w_per_m_k": {"100 K": 0.517, "150 K": 0.686, "200 K": 0.78, "250 K": 0.835, "300 K": 0.868, "400 K": 0.905, "500 K": 0.923, "600 K": 0.933}, "notes_on_the_results": {"cautions": ["In this cell, halving or doubling the Gaussian changes the value at 300 K by 17%.", "In this cell, halving or doubling the Gaussian changes the value at 100 K by 21%."]}}, "run_times": ["r²SCAN+rVV10 relaxation, perturbation theory and Allen–Feldman sums in our DFT code (100 atoms): 1,447 s on 16 vCPUs (AMD EPYC)."]}